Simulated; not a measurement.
{"formula": "Cu2HgO4", "space_group": "I4_1/a", "property": "point defect", "of": {"defect": "interstitial O"}, "method": {"name": "HSE06 supercell at one k-point, with the atoms held where r²SCAN left them after a search in PBEsol, and corrected for its size", "program": "VASP 6.6.1, with our DFT code for the band gap and the permittivities, and pydefect 0.10.1 for the correction"}, "notes": ["Charges from 0 to −2 were calculated, in a supercell of 84 atoms whose images lie 10.2 Å apart. There, at one mean-value k-point, away from Γ, VASP relaxed eight defect structures with PBEsol, and then, with r²SCAN, the best at each charge that the defect held. A relaxation stops, often at its first step in the second functional, once it is predicted to gain under 4 meV more in the first or 8 meV in the second, and that gain is counted. One that runs out of steps may have up to 50 meV left. The size correction (after Kumagai and Oba) uses a static permittivity of 14.0 to 18.8 by axis, from our DFT code's perturbation theory with r²SCAN. That functional gives this crystal a direct gap of only 0.51 eV, so the permittivity is a rough one, from a coarse k-mesh that avoids the points of high symmetry.", "Only its likeliest places were calculated, so a lower one may have been missed. Only the nearest neighbours are listed, so longer bonds may be left out."], "caution": "Some of these results are doubtful; see the notes after them.", "values": {"host_band_gap_eV": 1.61, "stable_charges": [0], "further_charges_may_be_stable": true, "transition_levels": []}, "structure": {"origin_choice": 2, "cell": {"a": 5.762, "c": 9.348}, "sites": [["Cu", "8c", 0, 0, 0], ["Hg", "4b", 0, 0.25, 0.625], ["O", "16f", 0.1367, 0.0211, 0.824]], "relaxed_in": "r²SCAN", "starting_structure": "a calculated one, made by putting other elements into a structure from the Materials Project or the Crystallography Open Database and relaxing it with the learned potential PET-OMat"}, "ground_state": {"method": "r²SCAN", "program": "our DFT code", "energy_above_hull_meV_per_atom": 0, "magnetic_order": "none"}, "notes_on_the_results": {"notes": ["VASP then ran HSE06 on one of the defect's structures and on the perfect cell, with the atoms held. Those are the states that were stable in r²SCAN or might become so, and the hybrid hasn't tested any other charge. The valence-band top is the perfect cell's highest level, moved by r²SCAN's step from its k-point to the true top, and the gap of 1.6 eV is HSE06's by our DFT code. These values leave out spin–orbit coupling, which narrows the ground state's gap by 0.02 eV.", "The defect is neutral at every Fermi level, with no level found in the gap. No positive state was found to be stable in the gap. No negative state was found to be stable in the gap.", "Counting from the valence-band top, the study from r²SCAN's energies, in the same gap, has no level in the gap.", "At a charge of 0, it has 1 O at 1.40 Å.", "At a charge of 0, HSE06 leaves a force of 1.2 eV/Å, net of any in the perfect cell, on an atom, so that state might gain up to some tenths of an eV by relaxing.", "No run was made at a positive charge, since the search stops where PBEsol shows no level of the defect's own for more holes, so such a state isn't ruled out.", "The remaining notes are on the crystal's structure and ground state.", "Learned potentials relaxed some other structures of this formula and put them higher, and DFT didn't calculate them, so one may still be lower.", "In r²SCAN, a gap as narrow as this crystal's is often half the real one, or less."], "on_the_method": {"known_error": "This sort of defect wasn't checked systematically, but donors' levels deeper than 0.1 eV were 0.3 eV from measured ones on average, and anion vacancies' 0.5 eV."}}, "run_times": {"this_property": ["Our DFT code, r²SCAN single point (14 atoms, 4×4×4 k-mesh): 6 s on 4 vCPUs (Intel Xeon).", "Our DFT code, HSE06 single point with band energies (14 atoms, 5×5×5 k-mesh, bands at 1 k-point): 1.8 min on 16 vCPUs (Intel Xeon).", "Our DFT code, r²SCAN single point with band energies (14 atoms, 5×5×5 k-mesh, bands at 4 k-points): 6 s on 4 vCPUs (Intel Xeon).", "Our DFT code, r²SCAN DFPT permittivity and Born charges with their ground state (14 atoms, 4×4×4 k-mesh): 4.7 min on 16 vCPUs (Intel Xeon).", "Our DFT code, r²SCAN DFPT Γ-point phonons with their ground state (14 atoms, 4×4×4 k-mesh): 16 min on 16 vCPUs (Intel Xeon).", "pydefect, finite-size charge corrections, 3 runs: 2 s each on 4 vCPUs, summing to 6 s.", "Its runs, timed or not, include those on the perfect crystal, and the semilocal search for the defect's structures."]}}